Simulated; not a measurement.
{"formula": "Ra2SrSe3", "space_group": "P-3m1", "property": "point defect", "of": {"defect": "interstitial Ra"}, "method": {"name": "r²SCAN+rVV10 supercell at one k-point, searched from several starting structures in PBEsol, corrected for its size, and set against HSE06's band edges", "program": "VASP 6.6.1, with our DFT code for the band edges and the permittivity, and pydefect 0.10.1 for the correction", "known_error": "This sort of defect wasn't checked systematically, but donors' levels deeper than 0.1 eV were 0.4 eV from measured ones on average, and anion vacancies' 0.6 eV; formation energies were 0.5 eV off for Schottky and Frenkel pairs, nearly all in halides, and a like calculation of neutral oxygen vacancies was 0.8 eV off."}, "notes": ["Charges from +2 to −2 were calculated, in a supercell of 54 atoms whose images lie 14.0 Å apart. There, at one mean-value k-point, away from Γ, VASP relaxed ten defect structures with PBEsol, and then, with r²SCAN+rVV10, the best at each charge that the defect held. A relaxation stops, often at its first step in the second functional, once it is predicted to gain under 4 meV more in the first or 8 meV in the second, and that gain is counted. One that runs out of steps may have up to 50 meV left. The size correction (after Kumagai and Oba) uses a static permittivity of 11.4 to 11.6 by axis.", "The remaining notes are on the crystal's structure and ground state.", "Nearly all the compounds of Ra from which the hull is built are copies of like elements' compounds, so a missing competing phase is likelier than usual.", "The gap in r²SCAN+rVV10 is typically 20 to 30% too narrow, by our tests.", "With spin–orbit coupling a gap in r²SCAN+rVV10 is usually too narrow, so it needn't be nearer the real one than the gap without."], "caution": "Some of these results are doubtful; see the notes after them.", "values": {"host_band_gap_eV": 2.96, "stable_charges": [2, 1, 0], "transition_levels": [{"charges": "+2/+1", "above_valence_band_eV": 2.6, "below_conduction_band_eV": 0.36}, {"charges": "+1/0", "above_valence_band_eV": 2.71, "below_conduction_band_eV": 0.25, "kind": "probably a shallow donor"}], "formation_energy_with_fermi_level_at_valence_band_top_eV": {"+2": -1.14, "+1": 1.46, "0": 4.17}, "formation_energy_with_fermi_level_in_mid_gap_eV": 1.82, "growth_for_these_energies": {"favours_the_defect": "most", "chemical_potentials_from_elements_at_0_K_eV": {"Ra": 0.0}, "in_equilibrium_with": ["the phases into which the crystal would decompose, in its place", "elemental Ra"]}, "opposite_growth": {"chemical_potentials_from_elements_at_0_K_eV": {"Ra": -4.32}, "in_equilibrium_with": ["the phases into which the crystal would decompose, in its place", "solid RaSe (structure by analogy)", "solid RaSe₃ (structure by analogy)"], "adds_to_formation_energy_eV": 4.32}, "unpaired_electrons": {"+2": 0, "+1": 1, "0": null}}, "structure": {"cell": {"a": 4.67, "c": 11.512}, "sites": [["Ra", "2d", "1/3", "2/3", 0.3243], ["Sr", "1a", 0, 0, 0], ["Se", "1b", 0, 0, 0.5], ["Se", "2d", "1/3", "2/3", 0.8514]], "relaxed_in": "r²SCAN+rVV10", "starting_structure": "a guess, made by putting other elements into another crystal's structure, with its cell estimated from like compounds, by learned potentials and a fit to DFT's volumes"}, "ground_state": {"method": "r²SCAN+rVV10", "program": "our DFT code", "energy_above_hull_meV_per_atom": 22, "magnetic_order": "none"}, "notes_on_the_results": {"notes": ["Aligned by the mean electrostatic potential, HSE06's valence-band top lies 0.33 eV below r²SCAN+rVV10's, and its conduction-band bottom 0.17 eV above r²SCAN+rVV10's, whose gap is 2.46 eV with the supercell's settings. These values leave out spin–orbit coupling, which narrows the ground state's gap by 0.14 eV. Unless it is said below, a deep level stays put while those edges move, so its depth changes by that edge's shift.", "At a charge of +1 and 0 the electron has a wide orbital made of the band's own states, so that electron's energy is counted from the conduction-band bottom, and moves with it from r²SCAN to HSE06.", "At a charge of +2, it has 4 Se at 3.00 to 3.09 Å and 4 Ra at 3.42 to 3.46 Å. At a charge of +1, with one unpaired electron and 39% of the atoms' spin on four Ra, it has 4 Se at 3.03 to 3.12 Å and 4 Ra at 3.38 to 3.41 Å. At a charge of 0, with two unpaired electrons and 49% of the atoms' spin on five Ra, it has 4 Se at 3.05 to 3.14 Å and 4 Ra at 3.35 to 3.38 Å.", "These energies put the crystal 22 meV per atom above its competing phases of other formulas, which is within the functional's error, so it is taken as level with them, which narrows the chemical potentials' range or fixes them.", "The following capture's numbers are only for information, and aren't settled, since a carrier has a wide orbital, which so small a cell confines. At a charge of +1 the defect can capture a hole from the valence-band top, which frees 2.60 eV. The atoms then move, by 1.9 amu^½ Å in mass-weighted distance, and give 0.23 eV to phonons, so the emission peaks at 2.37 eV. Of that relaxation, 0.17 eV is the correction for the cell's size, mostly for the ions' polarisation beyond it. The motion and its forces are only those within the cell. They relax too little within the cell for the phonons' energy to be told from noise, but by a classical estimate the band is 0.26 eV wide at half its height at 300 K. As it came, that energy is 18 meV, for a Huang–Rhys factor of 13.3, which is only for information. The two states' parabolas cross 6.0 eV up, which is the classical barrier to capture without light. Any error in HSE06's gap passes into these energies.", "The spin isn't settled, since with no unpaired electrons the charge of 0 lies only about 0.15 eV higher than with two.", "With the Fermi level at the valence-band top, the formation energy is 7.45 eV at a charge of −1 and 10.84 eV at −2. By these runs those charges are never stable, and in a larger cell the defect may not keep them.", "With the Fermi level less than 0.57 eV above the valence-band top its energy is below zero, so it would form until it had pushed the Fermi level back.", "The level (+1/0) is probably shallow, since nearly all of its depth is the correction for the cell's size. The charge +1 is stable by only 0.05 eV, which is within this method's error, so it may not be stable at all. Each charge's spin was chosen at a k-point that splits degenerate levels, and in PBEsol unless another came close there, so a higher one may be the true one. Only its likeliest places were calculated, so a lower one may have been missed. Only the nearest neighbours are listed, so longer bonds may be left out. HSE06 often makes so wide a gap too narrow, by a few tenths of an eV or, in the widest, by over 2 eV, so levels may lie further from one edge or both than is given, and one just inside the true gap may be missed. The edges' error also passes into the formation energies of charged states, and of those with a shallow or localised carrier."]}, "run_times": {"this_property": ["Our DFT code, r²SCAN single point, 2 runs (6 atoms): 9 s (50 k-points) and 15 s (243 k-points) on 4 vCPUs (Intel Xeon).", "Our DFT code, r²SCAN single point with band energies, 3 runs (6 atoms): from 8 s (72 k-points, bands at 4 k-points) to 17 s (50 k-points, bands at 52 k-points) on 4 vCPUs (Intel Xeon), summing to 38 s.", "Our DFT code, HSE06 single point with band energies (6 atoms, 50 k-points, bands at 1 k-point): 1.7 min on 16 vCPUs (Intel Xeon).", "Our DFT code, r²SCAN DFPT Γ-point phonons, permittivity and Born charges with their ground state (6 atoms, 72 k-points, 72-point k-mesh for the field's response in a reduced basis, 400-point k-mesh for the sum of the electric susceptibility): 3.1 min on 16 vCPUs (Intel Xeon).", "pydefect, finite-size charge corrections, 13 runs: 2 to 3 s each on 4 vCPUs (AMD EPYC), summing to 35 s.", "Its runs, timed or not, include those on the perfect crystal, and any on an element, but not those behind its hull of competing phases."]}}